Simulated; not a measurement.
{"formula": "RbBiSe2", "space_group": "R-3m", "property": "effective masses", "method": {"name": "r²SCAN+rVV10 without spin–orbit coupling or phonons, as the bare bands' conductivity masses, averaged over each edge's carriers at 300 K", "program": "The DFT code and BoltzTraP2 26.3.1", "known_error": "Without spin–orbit coupling, masses in compounds of Tl, Pb, Bi, Po or At can be far off, and in our tests on two lead chalcogenides were about four times the measured ones or more."}, "notes": ["A carrier's mass is the harmonic mean over directions.", "The distance to the next band is the least at one k-point, among the states within 0.1 eV of the edge.", "Spin–orbit coupling on its heavy atoms can change the masses markedly.", "Coordinates of k are in the reciprocal axes of the conventional cell.", "The remaining notes are on the crystal's structure and ground state.", "Without spin–orbit coupling, the gap in r²SCAN+rVV10 of a compound of Pb, Bi or Po can be far wider than the real one, as it is in PbTe and Bi₂Te₃.", "With spin–orbit coupling a gap in r²SCAN+rVV10 is usually too narrow, so it needn't be nearer the real one than the gap without."], "structure": {"cell": {"a": 4.283, "c": 23.887}, "sites": [["Rb", "3a", 0, 0, 0], ["Bi", "3b", 0, 0, 0.5], ["Se", "6c", 0, 0, 0.2352]], "relaxed_in": "r²SCAN+rVV10", "starting_structure": "a calculated one, made by putting other elements into a structure from the Materials Project or the Crystallography Open Database and relaxing it with the learned potential PET-OMat"}, "values": {"electron_mass_mₑ": 0.22, "electron_masses_by_direction_mₑ": {"in the ab plane": 0.15, "along c": 1.4}, "electron_density_of_states_mass_mₑ": 0.3, "effective_density_of_conduction_states_at_300_K_per_cm3": 4.1e+18, "conduction_bottom_at": "zone-boundary point k = (0, 0, 1.5)", "distance_to_the_next_conduction_band_eV": 1.3, "hole_mass_mₑ": 1.3, "hole_masses_by_direction_mₑ": {"in the ab plane": 0.94, "along c": 7.3}, "hole_density_of_states_mass_mₑ": 11, "effective_density_of_valence_states_at_300_K_per_cm3": 8.6e+20, "valence_top_at": "near k = (0.03, 0.18, 0.44)", "distance_to_the_next_valence_band_eV": 0.37}, "ground_state": {"method": "r²SCAN+rVV10", "program": "dft", "energy_above_hull_meV_per_atom": 0, "magnetic_order": "none"}, "run_times": {"this_property": ["r²SCAN+rVV10 single point with band energies, 5 runs (4 atoms, 81 k-points): from 4 s (bands at 1 k-point) to 17 s (bands at 275 k-points) on 4 vCPUs (Intel Xeon), summing to 59 s.", "r²SCAN+rVV10 single point with band energies, 2 runs (4 atoms, 81 k-points, bands at 320 k-points): 7 to 8 s each on 16 vCPUs (Intel Xeon).", "BoltzTraP2, band interpolation and Boltzmann transport (4 atoms, 3 bands, 800 irreducible k-points): 28 s on 4 vCPUs (AMD EPYC).", "Together these used 9.8 vCPU-minutes."]}}